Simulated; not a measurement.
{"formula": "Zr2Rh3In", "space_group": "P-3m1", "property": "Bader charges", "method": {"name": "r²SCAN, with Bader's analysis of the density", "program": "our DFT code", "known_error": "In our tests on over 100 crystals, our DFT code's and VASP's mean charges of an element differed by 0.01 e in the median, and by about 0.3 e at most, in perchlorates, where our DFT code's match a calculation with all the electrons."}, "notes": ["Sites are numbered by element in the order of the structure's list, and are given only where an element's atoms differ by 0.05 e or more.", "A Bader charge is not an oxidation state: in a salt it's usually smaller, and in an alloy it also counts how the atoms share the space.", "Our own script averages the atoms' charges, and gives any maximum of the density on a bond between two like atoms of a non-metal or metalloid to those atoms.", "Electrons between the atoms, as in an electride, count as an atom's unless the density has a maximum there."], "values": {"mean_charges_e": {"Zr": 1.69, "Rh": -1.24, "In": 0.34}, "charges_of_unlike_sites_e": {"Rh1": -1.29, "Rh2": -1.09, "Rh3": -1.33}, "mean_basin_volumes_Å3": {"Zr": 13.0, "Rh": 20.3, "In": 16.8}}, "structure": {"cell": {"a": 4.603, "c": 11.302}, "sites": [["Zr", "1a", 0, 0, 0], ["Zr", "1b", 0, 0, 0.5], ["Zr", "2d", "1/3", "2/3", 0.1771], ["Rh", "2c", 0, 0, 0.2421], ["Rh", "2d", "1/3", "2/3", 0.4213], ["Rh", "2d", "1/3", "2/3", 0.9258], ["In", "2d", "1/3", "2/3", 0.6669]], "relaxed_in": "r²SCAN", "starting_structure": "a calculated one from the Alexandria database"}, "ground_state": {"method": "r²SCAN", "program": "our DFT code", "energy_above_hull_meV_per_atom": 44, "magnetic_order": "none"}, "run_times": {"this_property": ["Our DFT code, r²SCAN single point with Bader charges (12 atoms, 605 k-points): 10 s on 16 vCPUs (AMD EPYC)."]}}